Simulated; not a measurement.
{"formula": "Nb3Ge2", "space_group": "P4/mbm", "property": "electric field gradients and quadrupole couplings", "method": {"name": "r²SCAN", "program": "dft", "known_error": "In our tests on 74 crystals, 83 quadrupole couplings of various elements lay typically 10% from the measured ones, and within 25% four times in five, though small ones can be far off."}, "notes": ["The gradients are for atoms at rest. Vzz is the tensor's principal value of largest size. A coupling is the size of eQVzz/h, for the isotope's tabulated quadrupole moment Q (Stone, IAEA, INDC(NDS)-0833, 2021). A site's number counts its element's sites in the structure's order."], "caution": "Some of these results are doubtful; see the notes after them.", "values": {"sites": {"Nb1": {"Vzz_1e21_V_per_m2": -2.6, "asymmetry": 0.0, "Vzz_axis": "along c", "isotope": "93Nb", "quadrupole_coupling_size_MHz": 20.1, "highest_NQR_line_MHz": 3.35}, "Nb2": {"Vzz_1e21_V_per_m2": -2.69, "asymmetry": 0.4, "Vzz_axis": "at right angles to c", "isotope": "93Nb", "quadrupole_coupling_size_MHz": 20.8, "highest_NQR_line_MHz": 3.42}, "Ge": {"Vzz_1e21_V_per_m2": 6.5, "asymmetry": 0.54, "isotope": "73Ge", "quadrupole_coupling_size_MHz": 30.8, "highest_NQR_line_MHz": 5.01}}}, "structure": {"cell": {"a": 6.85, "c": 3.566}, "sites": [["Nb", "2a", 0, 0, 0], ["Nb", "4h", 0.1685, 0.6685, 0.5], ["Ge", "4g", 0.3673, 0.8673, 0]], "relaxed_in": "r²SCAN", "starting_structure": "a calculated one from the Open Quantum Materials Database"}, "ground_state": {"method": "r²SCAN", "program": "dft", "energy_above_hull_meV_per_atom": 42, "magnetic_order": "none"}, "notes_on_the_results": {"notes": ["By Löwdin's projections, Nb1's d orbitals hold 4.30 electrons, and dxy + dx²−y² − (dxz + dyz)/2 − dz² is −0.02, with z along the axis of Vzz; Nb2's d orbitals hold 4.41 electrons, and dxy + dx²−y² − (dxz + dyz)/2 − dz² is −0.02, with z along the axis of Vzz. These counts move charge from anions to cations, so they compare only between sites with like neighbours, and to about 0.03 electron. A positive imbalance makes Vzz more positive, but uneven p orbitals, which aren't counted, often outweigh it.", "At Ge, a coarser mesh of k-points may change the gradient by up to a quarter, or by 0.04 × 10²¹ V/m² where it is small."]}, "run_times": {"this_property": ["r²SCAN single point with electric field gradients (10 atoms, 2,352 k-points): 12 s on 16 vCPUs (AMD EPYC).", "r²SCAN single point with electric field gradients (10 atoms, 1,152 k-points): 23 s on 4 vCPUs (AMD EPYC).", "r²SCAN single point (10 atoms, 504 k-points): 15 s on 4 vCPUs (AMD EPYC).", "Together these used 5.7 vCPU-minutes."]}}